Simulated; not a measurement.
{"step": "Si• + H₂ → Si–H + H", "site": "a dangling bond on Si, backed by three Si (a centre of the Pb family)", "place": "0.9 Å into the Si from interface 1, Si(001) under SiO₂", "stack": "SiO₂ on Si(001)", "series": ["the step X• + H₂ → X–H + H (X is the site's own atom), at the dangling bonds in a stack of SiO₂ on Si(001)"], "model": "The clean cell has 258 atoms and is 12.2 × 12.2 Å in the plane. It repeats 18 Å of Si and 12 Å of amorphous SiO₂, with no vacuum. In the plane the Si has r²SCAN's lattice constant (a = 5.444 Å). The film is one small, fully bonded network of about 2.3 g/cm³, which stands in for the glass. The channel's atoms with one, two and three bonds to O number 2, 6 and 2 at interface 1, and 4, 5 and 2 at interface 2. The cell is one of 48 networks that were annealed by switching bonds under a model of springs, with six H atoms on chosen sorts of site. The learned potential PET-MAD relaxed the lowest, and r²SCAN chose among eight for a low energy, a clean gap, a small field in the channel and a usual density. The cell was aged until 47 anneals and pushes with PET-MAD proposed nothing that r²SCAN put 0.01 eV lower. r²SCAN then relaxed its atoms and its period. A real interface has many local structures, and this is only one.", "method": "Plane-wave PAW DFT in our DFT code, with waves that fade out about a cutoff of 510 eV and end at 561, the one k-point (¼, ¼, ¼) and 0.01 eV of Gaussian smearing. A model of springs sketched routes for this step, with its possible partners and the sides from which they meet. A learned potential followed those, and proposed 3 routes. The meta-GGA r²SCAN took a single point at each one's top, and relaxed the ends of each, with all atoms free in a fixed lattice. It ran a climbing-image nudged elastic band of five inner images on 2 of them, and the one with about the lowest top is given, with a preference for the named bonds and for low ends. The screened hybrid HSE06 then relaxed that route's ends and band again. The values in the double range-separated hybrid HISS and the long-range corrected hybrid LC-ωPBE are single points on HSE06's structures. The values in r²SCAN+rVV10 and the GGA RPBE are single points on r²SCAN's structures. The periodic images of each stage's fitted dipole are removed by this study's own model of layered dielectrics. Every functional's start, top and end were solved with a search for lower electronic states. This is one step at one site of one model, and another mechanism can be lower. The energies have no vibrations, tunnelling or temperature.", "known_errors": "Against 10 measured activation energies of H₂'s reaction with dangling bonds and of the H's loss, with zero-point terms, HSE06 was 0.35 eV off on average (16% of their size). That missed our marks, but beat predicting no change between like cases. The others' mean misses were: HISS 0.36 eV (17%), r²SCAN 0.39 eV (18%). At the Si and Ge of a channel, its barriers counted from H₂ in the gas were on average 0.33 eV too low (21%), and its energies to free an H atom 0.48 eV too high (18%). Some of the measured barriers count from H₂ dissolved in the oxide, which could move that first error by 0.1 eV (6%) either way. Those are all in Si, SiGe, SiC or SiO₂, and no other material's, passivant's or step's energy was checked. In 162 cases drawn at random, a wider search from another seed found a top over 0.1 eV lower in r²SCAN for 11, by up to 1.05 eV (65% of its barrier). In 124 cases, VASP's r²SCAN barrier on the same structures differed by 0.01 eV on average (0.9%). A site alone was relaxed once from the clean stack's structure, with no search for lower forms. ", "notes": ["In HSE06 and r²SCAN the H that is given off ends bonded to Si124, and not as a free atom.", "In r²SCAN another route's end, with the products placed otherwise, lies 0.10 eV under this one's, so the barrier from there is that much higher."], "conventions": "The reaction energy is the end's less the start's. Each is this route's own local minimum, with the reactants or the products side by side, and their lowest form can lie well under it. Atoms keep their numbers in the clean stack, but for added ones and the site's own H, which follow those, and z runs across the layers. Each near atom is given in one periodic image, so a bond may cross the cell's edge. An IAO charge is an atom's charge in our DFT code's intrinsic atomic orbitals.", "bonds_in_HSE06": {"broken": ["Si124–Si127", "H259–H260"], "formed": ["Si124–H260", "Si125–H259"]}, "barrier_eV": {"HSE06": 0.51, "HISS": 0.66, "LC-ωPBE": 0.82, "r²SCAN": 0.48, "r²SCAN+rVV10": 0.49, "RPBE": 0.38}, "reverse_barrier_eV": {"HSE06": 0.4, "HISS": 0.61, "LC-ωPBE": 0.81, "r²SCAN": 0.34, "r²SCAN+rVV10": 0.34, "RPBE": 0.14}, "reaction_energy_eV": {"HSE06": 0.11, "HISS": 0.05, "LC-ωPBE": 0.01, "r²SCAN": 0.14, "r²SCAN+rVV10": 0.15, "RPBE": 0.24}, "eV over the neutral dangling bond alone and H₂ in the gas": {"start": {"HSE06": 0.19, "HISS": 0.16, "LC-ωPBE": 0.18, "r²SCAN": 0.13, "r²SCAN+rVV10": 0.04, "RPBE": 0.41}, "top": {"HSE06": 0.7, "HISS": 0.82, "LC-ωPBE": 1.0, "r²SCAN": 0.61, "r²SCAN+rVV10": 0.53, "RPBE": 0.79}, "end": {"HSE06": 0.3, "HISS": 0.21, "LC-ωPBE": 0.19, "r²SCAN": 0.27, "r²SCAN+rVV10": 0.19, "RPBE": 0.65}}, "eV over the neutral passivated site alone and a free H atom": {"start": {"HSE06": -0.85, "HISS": -0.83, "LC-ωPBE": -0.76, "r²SCAN": -1.04, "r²SCAN+rVV10": -1.1, "RPBE": -0.82}, "top": {"HSE06": -0.34, "HISS": -0.17, "LC-ωPBE": 0.06, "r²SCAN": -0.56, "r²SCAN+rVV10": -0.61, "RPBE": -0.44}, "end": {"HSE06": -0.74, "HISS": -0.78, "LC-ωPBE": -0.75, "r²SCAN": -0.9, "r²SCAN+rVV10": -0.95, "RPBE": -0.58}}, "reaction_energy_between_the_separated_parts_eV": {"HSE06": 1.04, "HISS": 0.99, "LC-ωPBE": 0.94, "r²SCAN": 1.17, "r²SCAN+rVV10": 1.14, "RPBE": 1.23}, "agreement_of_the_functionals": {"spread_of_the_barrier": "0.44 eV, or 86% of HSE06's barrier", "all_give_the_reaction_energy_one_sign": true}, "paths": {"HSE06": {"distance_along_it_angstrom": [0.0, 0.98, 1.9, 3.49, 4.55, 5.35, 6.06], "uncorrected_energy_eV": [0.0, 0.01, 0.0, 0.14, 0.51, 0.18, 0.11], "lengths_angstrom": {"Si124–Si127": [2.47, 2.47, 2.47, 2.46, 2.6, 3.08, 3.46], "Si124–H260": [3.35, 3.36, 3.3, 2.63, 1.89, 1.51, 1.49], "Si125–H259": [2.6, 3.24, 2.68, 2.25, 1.67, 1.48, 1.48], "H259–H260": [0.75, 0.75, 0.74, 0.76, 1.07, 1.67, 1.74]}}, "r²SCAN": {"distance_along_it_angstrom": [0.0, 0.36, 1.13, 2.18, 2.76, 3.53, 4.3], "uncorrected_energy_eV": [0.0, 0.01, 0.1, 0.25, 0.48, 0.2, 0.14], "lengths_angstrom": {"Si124–Si127": [2.47, 2.47, 2.46, 2.46, 2.62, 3.05, 3.47], "Si124–H260": [3.39, 3.27, 2.91, 2.35, 1.88, 1.52, 1.49], "Si125–H259": [2.62, 2.5, 2.3, 2.11, 1.69, 1.49, 1.48], "H259–H260": [0.75, 0.75, 0.76, 0.78, 1.05, 1.67, 1.77]}}}, "hydrogen's_vibrations_in_r²SCAN": {"moving_atoms_with_all_others_held": ["H259", "H260"], "harmonic_modes_per_cm": {"start": [167, 229, 281, 296, 406, 4301], "top": ["999i", 464, 523, 854, 885, 1212], "end": [514, 553, 650, 698, 2136, 2174], "H₂ in the gas": [4437]}, "zero_point_energy_to_add_eV": {"barrier": {"H": -0.108, "D": -0.076}, "top_over_H₂_in_the_gas": {"H": -0.03, "D": -0.02}, "reverse_barrier": {"H": -0.173, "D": -0.122}, "reaction_energy": {"H": 0.065, "D": 0.046}}}, "rates": {"about": "Estimates as (kT/h) exp(−barrier/kT), with any zero-point term above, and with no entropy or tunnelling. They are for atoms that already lie as at that end, so the supply of a reactant isn't in them. A barrier under 0.15 eV has none, nor has a path with no top between its ends, or an end that is held or that lies over a dip. The isotope ratio is from the harmonic partition functions of the modes above. An error of 0.1 eV is a factor of 18 at 125 °C, and of 6 at 400 °C.", "forward at 125 °C": {"log10_per_second": {"HSE06": 7.8, "HISS": 5.9, "LC-ωPBE": 3.9, "r²SCAN": 8.2, "r²SCAN+rVV10": 8.1, "RPBE": 9.5}, "spread_in_decades": 5.6, "rate_over_that_with_D_for_every_moving_H": 4.8}, "forward at 400 °C": {"log10_per_second": {"HSE06": 10.1, "HISS": 9.0, "LC-ωPBE": 7.8, "r²SCAN": 10.4, "r²SCAN+rVV10": 10.3, "RPBE": 11.1}, "spread_in_decades": 3.3, "rate_over_that_with_D_for_every_moving_H": 2.9}, "reverse at 125 °C": {"log10_per_second": {"HSE06": 10.0, "HISS": 7.4, "LC-ωPBE": 4.9, "r²SCAN": 10.8, "r²SCAN+rVV10": 10.8}, "spread_in_decades": 5.9, "rate_over_that_with_D_for_every_moving_H": 4.5}, "reverse at 400 °C": {"log10_per_second": {"HSE06": 11.4, "HISS": 9.9, "LC-ωPBE": 8.4, "r²SCAN": 11.9, "r²SCAN+rVV10": 11.9}, "spread_in_decades": 3.5, "rate_over_that_with_D_for_every_moving_H": 2.4}}, "electrons_in_HSE06": {"gap of Si, eV": 1.13, "start": {"iao_charges": {"H259": -0.02, "H260": 0.01, "Si125": -0.12}, "hirshfeld_spins": {"Si125": 0.58}, "localised orbitals over the valence edge of Si": [{"eV": 1.22, "spin": "down", "filling": 0.0, "largest_shares": {"Si125": 0.36, "H259": 0.06}}]}, "top": {"iao_charges": {"H259": -0.04, "H260": -0.03, "Si125": -0.03}, "hirshfeld_spins": {"Si125": 0.2, "H260": 0.16, "Si127": 0.1, "Si118": 0.06}, "localised orbitals over the valence edge of Si": [{"eV": -0.04, "spin": "up", "filling": 1.0, "largest_shares": {"H260": 0.13, "Si125": 0.11, "Si127": 0.1, "Si118": 0.06}}, {"eV": 0.96, "spin": "down", "filling": 0.0, "largest_shares": {"H260": 0.17, "Si125": 0.13, "Si127": 0.09, "H259": 0.07}}]}, "end": {"iao_charges": {"H259": -0.06, "H260": -0.09, "Si125": -0.01}, "hirshfeld_spins": {"Si127": 0.48}, "localised orbitals over the valence edge of Si": [{"eV": 1.29, "spin": "down", "filling": 0.0, "largest_shares": {"Si127": 0.32, "Si116": 0.06, "Si117": 0.06, "Si124": 0.05}}]}}, "ends_in_HSE06": {"start": [{"atom": "H259", "bonds_angstrom": {"H260": 0.747}}, {"atom": "H260", "bonds_angstrom": {"H259": 0.747}}, {"atom": "Si125", "bonds_angstrom": {"Si115": 2.309, "Si114": 2.354, "Si131": 2.373}, "bond_angles_degrees": [106.3, 110.6, 128.5]}], "end": [{"atom": "H259", "bonds_angstrom": {"Si125": 1.481}}, {"atom": "H260", "bonds_angstrom": {"Si124": 1.492}}, {"atom": "Si125", "bonds_angstrom": {"H259": 1.481, "Si115": 2.336, "Si131": 2.366, "Si114": 2.403}, "bond_angles_degrees": [96.0, 102.2, 107.8, 110.5, 111.8, 127.5]}]}, "near_atoms_in_HSE06_angstrom": {"start": {"H260": [1.22, 0.8, 1.26], "H259": [0.77, 1.18, 0.8], "Si124": [0.41, -1.99, -0.42], "Si148": [-0.53, -1.72, 1.8], "Si125": [-0.89, 2.7, -0.5], "Si118": [2.02, -0.63, -1.67], "O207": [-1.92, -0.85, 1.82], "O232": [0.49, -0.98, 2.81], "Si113": [-1.53, -1.92, -1.8], "Si106": [1.45, 1.2, -3.14], "Si114": [-2.64, 1.87, -1.84], "Si104": [-2.07, -0.01, -3.14], "O202": [3.22, 2.07, -0.34], "Si115": [0.86, 3.15, -1.94], "Si129": [3.77, 0.54, -0.55], "O216": [4.09, 0.1, 1.0], "O180": [0.97, 2.72, 3.4], "Si127": [1.32, -4.27, -0.66], "Si145": [1.43, -1.02, 4.12], "Si131": [-0.98, 4.31, 1.23], "Si126": [2.83, 3.59, -0.79], "O203": [3.28, 1.61, 3.04], "O251": [-1.39, 3.69, 2.7], "O198": [1.58, 0.49, 4.68], "Si156": [2.15, 1.89, 4.12], "O231": [0.43, 5.05, 1.53], "O183": [-2.05, 5.46, 0.79], "Si105": [0.26, 4.97, -3.27]}, "top, those over 0.1 Å from the start": {"H260": [0.0, 0.0, 0.0], "H259": [-0.29, 1.02, 0.05], "Si124": [0.37, -1.81, -0.39], "Si125": [-0.81, 2.54, -0.44], "O183": [-2.03, 5.37, 0.71]}, "end, those over 0.1 Å from the start": {"H260": [-0.34, 0.11, -0.29], "H259": [-0.37, 1.65, 0.53], "Si124": [0.14, -1.29, -0.43], "Si125": [-0.84, 2.72, -0.38], "O207": [-1.98, -0.88, 1.92], "Si113": [-1.59, -1.87, -1.87], "Si127": [1.46, -4.48, -0.7], "Si131": [-0.99, 4.41, 1.26], "O231": [0.43, 5.13, 1.6], "O183": [-2.05, 5.57, 0.84]}}, "other_routes_in_r²SCAN": ["Its top lies 0.08 eV over the given one's."], "run_times": ["r²SCAN relaxation in our DFT code (258 atoms): 66 s on 16 vCPUs (AMD EPYC).", "r²SCAN single point with a search for lower states in our DFT code, 5 runs (257 to 259 atoms): 119 to 181 s each on 16 vCPUs (AMD EPYC).", "sketches of the reaction's routes from a model of springs: 5 s on 2 vCPUs (AMD EPYC).", "searches for saddles and their ends with a learned potential, and not DFT (259 atoms): 45 s on one shared H100.", "r²SCAN single point in our DFT code, 3 runs (259 atoms): 64 to 72 s each on 16 vCPUs (AMD EPYC).", "r²SCAN relaxation of a reaction's end in our DFT code, 7 runs (257 to 259 atoms): 130 to 202 s each on 16 vCPUs (AMD EPYC).", "r²SCAN elastic band in our DFT code, 2 runs (259 atoms): 875 to 1,017 s each on 32 vCPUs (AMD EPYC).", "HSE06 relaxation in our DFT code (258 atoms): 20 s on one H100.", "HSE06 single point with a search for lower states in our DFT code, 5 runs (257 to 259 atoms): 34 to 55 s each on one H200.", "HSE06 relaxation of a reaction's end in our DFT code, 3 runs (257 to 259 atoms): 24 to 31 s each on one H200.", "HSE06 elastic band in our DFT code (259 atoms): 200 s on one H200.", "HISS single point with a search for lower states in our DFT code (259 atoms): 54 s on one H100.", "HISS single point with a search for lower states in our DFT code, 4 runs (257 to 259 atoms): 50 to 70 s each on one H200.", "RPBE single point with a search for lower states in our DFT code, 5 runs (257 to 259 atoms): 65 to 137 s each on 16 vCPUs (AMD EPYC).", "r²SCAN+rVV10 single point with a search for lower states in our DFT code, 5 runs (257 to 259 atoms): 100 to 252 s each on 16 vCPUs (AMD EPYC).", "LC-ωPBE single point with a search for lower states in our DFT code, 5 runs (257 to 259 atoms): 83 to 132 s each on one H200.", "r²SCAN displacements of hydrogen in our DFT code, 3 runs (259 atoms): 479 to 503 s each on 16 vCPUs (AMD EPYC)."]}